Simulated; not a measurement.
{"formula": "ZnTa2O6", "space_group": "P321", "property": "effective masses", "method": {"name": "r²SCAN without spin–orbit coupling or phonons, as the bare bands' conductivity masses, averaged over each edge's carriers at 300 K", "program": "The DFT code and BoltzTraP2 26.3.1", "known_error": "In our tests against HSE06 with spin–orbit coupling, r²SCAN's mean masses were 8% off for the electrons of 12 semiconductors and 13% off for the holes of nine, which were mostly too light."}, "notes": ["A carrier's mass is the harmonic mean over directions.", "The distance to the next band is the least at one k-point, among the states within 0.1 eV of the edge.", "Coordinates of k are in the reciprocal axes of the conventional cell.", "The remaining notes are on the crystal's structure and ground state.", "In a wide-gap oxide of Ti, V, Nb, Ta, Mo or W, the gap in r²SCAN is typically 0 to 15% below the measured edge of absorption, by our tests."], "values": {"electron_mass_mₑ": 2.0, "electron_masses_by_direction_mₑ": {"in the ab plane": 6.1, "along c": 0.87}, "electron_density_of_states_mass_mₑ": 4.3, "effective_density_of_conduction_states_at_300_K_per_cm3": 2.2e+20, "conduction_bottom_at": "K", "distance_to_the_next_conduction_band_eV": 0.17, "hole_mass_mₑ": 2.6, "hole_masses_by_direction_mₑ": {"in the ab plane": 2.8, "along c": 2.3}, "hole_density_of_states_mass_mₑ": 3.4, "effective_density_of_valence_states_at_300_K_per_cm3": 1.6e+20, "valence_top_at": "near k = (0, 0, 0.24)", "distance_to_the_next_valence_band_eV": 0.01}, "structure": {"cell": {"a": 8.702, "c": 4.572}, "sites": [["Zn", "1a", 0, 0, 0], ["Zn", "2d", "1/3", "2/3", 0.4902], ["Ta", "3e", 0.6371, 0, 0], ["Ta", "3f", 0.3027, 0, 0.5], ["O", "6g", 0.0995, 0.541, 0.7392], ["O", "6g", 0.111, 0.8786, 0.7624], ["O", "6g", 0.2105, 0.7805, 0.2557]], "relaxed_in": "r²SCAN", "starting_structure": "a calculated one from the Alexandria database"}, "ground_state": {"method": "r²SCAN", "program": "dft", "energy_above_hull_meV_per_atom": 17, "magnetic_order": "none"}, "notes_on_the_results": {"notes": ["The remaining notes are on the crystal's structure and ground state.", "The crystal lies 17 meV per atom above another structure of this formula, a measured one (COD 2002311) in space group Pbcn."]}, "run_times": {"this_property": ["r²SCAN single point with band energies, 5 runs (27 atoms, 36 k-points): from 15 s (bands at 31 k-points) to 69 s (bands at 320 k-points) on 16 vCPUs (AMD EPYC), summing to 4.0 min.", "r²SCAN single point with band energies (27 atoms, 36 k-points, bands at 1 k-point): 20 s on 4 vCPUs (AMD EPYC).", "BoltzTraP2, band interpolation and Boltzmann transport (27 atoms, 11 bands, 367 irreducible k-points): 7 s on 4 vCPUs (Intel Xeon).", "Together these used 67 vCPU-minutes."]}}